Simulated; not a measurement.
{"formula": "RbGeBr3", "space_group": "R3m", "property": "electric field gradients and quadrupole couplings", "method": {"name": "r²SCAN+rVV10", "program": "dft", "known_error": "In our tests on 74 crystals, 83 quadrupole couplings of various elements lay typically 10% from the measured ones, and within 25% four times in five, though small ones can be far off."}, "notes": ["The gradients are for atoms at rest. Vzz is the tensor's principal value of largest size. A coupling is the size of eQVzz/h, for the isotope's tabulated quadrupole moment Q (Stone, IAEA, INDC(NDS)-0833, 2021)."], "caution": "The crystal's structure or ground state is in some doubt; see the notes after the results.", "values": {"sites": {"Rb": {"Vzz_1e21_V_per_m2": 0.39, "asymmetry": 0.0, "isotope": "87Rb", "quadrupole_coupling_size_MHz": 1.25, "highest_NQR_line_MHz": 0.623}, "Ge": {"Vzz_1e21_V_per_m2": -2.46, "asymmetry": 0.0, "isotope": "73Ge", "quadrupole_coupling_size_MHz": 11.7, "highest_NQR_line_MHz": 1.95}, "Br": {"Vzz_1e21_V_per_m2": 28.3, "asymmetry": 0.0, "Vzz_axis": "towards a neighbouring Ge", "isotope": "79Br", "quadrupole_coupling_size_MHz": 211, "highest_NQR_line_MHz": 106}}}, "structure": {"cell": {"a": 7.724, "c": 9.771}, "sites": [["Rb", "3a", 0, 0, 0], ["Ge", "3a", 0, 0, 0.4864], ["Br", "9b", 0.1628, 0.8372, 0.3494]], "relaxed_in": "r²SCAN+rVV10", "starting_structure": "a calculated one from the Materials Cloud three-dimensional crystals database, as copied in the data set Massive Atomic Diversity"}, "ground_state": {"method": "r²SCAN+rVV10", "program": "dft", "energy_above_hull_meV_per_atom": 20, "magnetic_order": "none"}, "notes_on_the_results": {"notes": ["Among the atoms of Br, Vzz lies along 3 different directions.", "By Löwdin's projections, Br's p orbital along the axis of Vzz holds 1.57 electrons, and the two across it 1.93 each on average. These counts move charge from anions to cations, so they compare only between sites with like neighbours, and to about 0.03 electron. In our tests such counts followed large changes of a gradient, but not always those of about 10%.", "The remaining notes are on the crystal's structure and ground state.", "The crystal lies 20 meV per atom above another structure of this formula, one built by analogy with a form of RbGeI₃, in space group P2_12_12_1.", "Another structure of this formula, a measured one (COD 1541040) in space group Pna2_1, lies 16 meV per atom below the crystal.", "At its size, the gap in r²SCAN+rVV10 is typically 20 to 40% too narrow, by our tests, and can be under half the real one."]}, "run_times": {"this_property": ["r²SCAN+rVV10 single point with electric field gradients (5 atoms, 256 k-points): 11 s on 4 vCPUs (AMD EPYC).", "r²SCAN+rVV10 single point (5 atoms, 256 k-points): 12 s on 4 vCPUs (AMD EPYC).", "Together these used 92 vCPU-seconds."]}}